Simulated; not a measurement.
{"formula": "CuNb3O8", "space_group": "P2_1/c", "property": "relaxed structure and ground state", "method": {"name": "r²SCAN+rVV10", "program": "dft", "in_general": "The crystal is relaxed with density functional theory in a plane-wave PAW code, using r²SCAN+rVV10, with spin. That is r²SCAN, a meta-GGA functional, with the nonlocal rVV10 term for dispersion forces. DFT starts from a learned potential's guess (PET-MAD or PET-OMat) where that lies near the starting structure, and from the starting structure too where the guess goes far. A few collinear magnetic orders are tried wherever a moment survives, and the relaxation keeps the starting symmetry unless such an order lowers it. All this is at 0 K, for perfectly ordered crystals, without zero-point energy, spin–orbit coupling or a Hubbard U.", "caveats": ["r²SCAN binds monovalent Cu in oxides too weakly against divalent Cu and the metal, by about 0.1 eV for each Cu atom in our test against measurement. So it makes Cu₂O unstable against CuO and Cu, though the real one is stable."]}, "notes": ["r²SCAN binds monovalent Cu in oxides too weakly against divalent Cu and the metal, by about 0.1 eV for each Cu atom in our test against measurement. So it makes Cu₂O unstable against CuO and Cu, though the real one is stable."], "structure": {"cell": {"a": 7.485, "b": 5.038, "c": 15.245, "beta": 107.43}, "sites": [["Cu", "4e", 0.2434, 0.2451, 0.0808], ["Nb", "4e", 0.0164, 0.7472, 0.1642], ["Nb", "4e", 0.2473, 0.7513, 0.4244], ["Nb", "4e", 0.49, 0.2393, 0.3321], ["O", "4e", 0.0048, 0.072, 0.0981], ["O", "4e", 0.0862, 0.5785, 0.7848], ["O", "4e", 0.1473, 0.0759, 0.4536], ["O", "4e", 0.2362, 0.6028, 0.1555], ["O", "4e", 0.2758, 0.0761, 0.8448], ["O", "4e", 0.3522, 0.6017, 0.539], ["O", "4e", 0.4142, 0.0739, 0.2171], ["O", "4e", 0.4599, 0.5731, 0.8999]], "relaxed_in": "r²SCAN+rVV10", "starting_structure": "a calculated one from the Materials Project", "before_relaxation": {"space_group": "P2_1/c", "cell": {"a": 7.662, "b": 5.101, "c": 15.563, "beta": 107.17}, "sites": [["Cu", "4e", 0.2339, 0.2418, 0.0778], ["Nb", "4e", 0.0171, 0.7404, 0.1649], ["Nb", "4e", 0.2486, 0.7458, 0.4241], ["Nb", "4e", 0.492, 0.2355, 0.3327], ["O", "4e", 0.0027, 0.067, 0.0993], ["O", "4e", 0.0844, 0.585, 0.784], ["O", "4e", 0.1484, 0.0722, 0.4522], ["O", "4e", 0.2338, 0.5978, 0.1534], ["O", "4e", 0.2803, 0.0804, 0.8453], ["O", "4e", 0.348, 0.5996, 0.5389], ["O", "4e", 0.4165, 0.0695, 0.2192], ["O", "4e", 0.4578, 0.5749, 0.9]]}}, "values": {"volume_Å3_per_atom": 11.43, "density_g_per_cm3": 5.7, "formation_energy_eV_per_atom": -2.617, "cohesive_energy_eV_per_atom": 6.55, "band_gap_eV": 0.84, "least_direct_gap_eV": 0.93, "magnetic_order": "none"}, "notes_on_the_results": {"notes": ["Relaxed CuNb₃O₈: space group P2_1/c, 48 atoms in the primitive cell, 11.43 Å³ per atom, 5.70 g/cm³", "Neighbours: Cu has 6 O at 2.06 to 2.34 Å [CuO₆ octahedron, uneven bonds, angles 77 to 103°]. Nb1 has 6 O (5 at 1.84 to 2.06 and 1 at 2.33 Å) [NbO₆ octahedron, uneven bonds, angles 75 to 105°]. Nb2 and Nb3 have 6 O at 1.85 to 2.28 Å [NbO₆ octahedron, uneven bonds, angles 76 to 106°]. O1, O3 and O7 have 2 Nb at 1.87 to 2.06 Å and 1 Cu at 2.06 to 2.26 Å. O2 and O5 have 3 Nb at 1.91 to 2.33 Å. O4 and O6 have 2 Nb (1 at 1.84 to 1.85 and 1 at 2.12 Å) and 1 Cu at 2.11 to 2.14 Å. O8 has 2 Nb at 1.93 and 1.95 Å (135° apart) and 1 Cu at 2.34 Å. The shortest Cu–Nb distance is 3.22 Å and Nb–Nb 3.22 Å.", "Formation energy: −2.617 eV per atom, from fcc Cu (space group Fm-3m), bcc Nb (space group Im-3m) and O₂ molecules.", "Magnetism: no moments. No lower state came from starting with parallel or opposed spins.", "Band gap (r²SCAN+rVV10): 0.84 eV, indirect, from the zone-boundary point k = (0.5, 0.5, −0.5) to a point near k = (0, 0.25, 0). The least direct gap is 0.93 eV, at a point near k = (0, 0.36, 0). Here k is in the reciprocal axes of the conventional cell."]}, "run_times": {"this_calculation": ["The learned potential PET-MAD, first guess at the structure, which DFT may not use (48 atoms): 20 s on 4 vCPUs (Intel Xeon).", "r²SCAN+rVV10 single point, 5 runs (48 atoms): from 7 s (24 k-points, light settings) to 97 s (96 k-points) on 16 vCPUs, summing to 3.6 min.", "r²SCAN+rVV10 relaxation (48 atoms, 36 k-points, 7 steps): 33 s on 16 vCPUs (AMD EPYC).", "r²SCAN+rVV10 single point with band energies, 2 runs (48 atoms, 48 k-points): 1.9 min (bands at 59 k-points) and 2.6 min (bands at 103 k-points) on 16 vCPUs.", "Together these used 2.3 vCPU-hours."]}}